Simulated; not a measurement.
{"formula": "BaIn2O4", "space_group": "P2_1/m", "property": "point defect", "of": {"defect": "F on O's site", "site": ["O", "2e", 0.0396, 0.25, 0.6946]}, "method": {"name": "HSE06 supercell at one k-point, with the atoms held where r²SCAN left them after a search in PBEsol, and corrected for its size", "program": "VASP 6.6.1, with our DFT code for the band gap and the permittivities, and pydefect 0.10.1 for the correction"}, "notes": ["Only the nearest neighbours are listed, so longer bonds may be left out.", "The remaining notes are on the crystal's structure and ground state.", "The gap in r²SCAN is typically 20 to 30% too narrow, by our tests."], "caution": "Some of these results are doubtful; see the notes after them.", "structure": {"cell": {"a": 6.379, "b": 4.352, "c": 8.09, "beta": 101.19}, "sites": [["Ba", "2e", 0.2315, 0.25, 0.4267], ["In", "2e", 0.3457, 0.25, 0.8684], ["In", "2e", 0.8442, 0.25, 0.8883], ["O", "2e", 0.0396, 0.25, 0.6946], ["O", "2e", 0.1454, 0.25, 0.0702], ["O", "2e", 0.5593, 0.25, 0.6895], ["O", "2e", 0.6376, 0.25, 0.0693]], "relaxed_in": "r²SCAN", "starting_structure": "a calculated one from the Open Quantum Materials Database"}, "values": {"host_band_gap_eV": 3.7, "stable_charges": [1, 0], "transition_levels": [{"charges": "+1/0", "above_valence_band_eV": 3.67, "below_conduction_band_eV": 0.03, "kind": "shallow donor"}]}, "ground_state": {"method": "r²SCAN", "program": "our DFT code", "energy_above_hull_meV_per_atom": 0, "magnetic_order": "none"}, "notes_on_the_results": {"notes": ["Charges from +1 to −1 were calculated, in a supercell of 70 atoms whose images lie 10.2 Å apart. There, at one mean-value k-point, away from Γ, VASP relaxed 13 defect structures with PBEsol, and then, with r²SCAN, the best at each charge that the defect held. A relaxation stops, often at its first step in the second functional, once it is predicted to gain under 4 meV more in the first or 8 meV in the second, and that gain is counted. One that runs out of steps may have up to 50 meV left. The size correction (after Kumagai and Oba) uses a static permittivity of 10.5 to 13.6 by axis. Of three sites it is on the one that is lowest at a charge of +1, by 0.06 and 0.41 eV in PBEsol. Its other charges were started only there, and on another site its levels may differ. Of the four sites that O has, only three were calculated.", "VASP then ran HSE06 on three of the defect's structures and on the perfect cell, with the atoms held. Those are the states that were stable in r²SCAN or might become so, and the hybrid hasn't tested any other charge. The valence-band top is the perfect cell's highest level, moved by r²SCAN's step from its k-point to the true top, and the gap of 3.7 eV is HSE06's by our DFT code.", "As the Fermi level rises through the gap, the defect's charge goes from +1 to 0. (+1/0) is shallow: no deeper state of its electron was found, and a hydrogen-like model with a calculated band mass of 0.34 free-electron masses binds it by roughly 0.03 eV. No negative state was found to be stable in the gap (though the crossing (+1/−1) lies only 0.02 eV inside the conduction band).", "Counting from the valence-band top, the study from r²SCAN's energies, in the same gap, has (+1/0) shallow, about 0.03 eV from the conduction-band bottom by a hydrogen-like model.", "At a charge of +1, it has 2 In at 2.34 Å and 3 Ba at 2.74 to 2.91 Å, where O had 2 In at 2.18 Å and 3 Ba at 2.69 to 2.83 Å.", "In HSE06 some of the charge is in a band at a charge of 0, so that state is left out.", "At a charge of −1 the extra electrons spread widely from each of the search's usual starting structures that settled in PBEsol, whose conduction band lies too low. So four distorted starting structures were relaxed again at a k-point where that band lies 0.61 eV higher. The lowest structure that kept those electrons localised was relaxed in r²SCAN at the usual k-point, and kept them there too.", "These further numbers aren't settled. A state at a charge of 0 isn't counted, since some of the charge is in a band. If it is counted, then by HSE06's own states, at +1, 0 and −1, (+1/0) lies 0.36 eV inside the conduction band. The energy of so spread an electron depends on the cell. At its one k-point, the perfect crystal's lowest empty level lies 0.70 eV above the conduction-band bottom, and the electron gains up to 0.12 eV by exchange with itself.", "A shallow level's depth isn't the hybrid's own, since the model takes its mass and permittivity from the study in r²SCAN. HSE06 often makes so wide a gap too narrow, by a few tenths of an eV or, in the widest, by over 2 eV, so levels may lie further from one edge or both than is given, and one just inside the true gap may be missed."], "on_the_method": {"known_error": "Twenty donors' levels were 0.13 eV from measured ones on average, but the eight deeper than 0.1 eV were 0.3 off and the worst 1.2."}}, "run_times": {"this_property": ["Our DFT code, r²SCAN single point (14 atoms, 48 k-points): 9 s on 4 vCPUs (AMD EPYC).", "Our DFT code, HSE06 single point with band energies (14 atoms, 50 k-points, bands at 1 k-point): 73 s on 16 vCPUs (AMD EPYC).", "Our DFT code, r²SCAN single point with band energies (14 atoms, 80 k-points, bands at 4 k-points): 11 s on 4 vCPUs (AMD EPYC).", "Our DFT code, r²SCAN DFPT Γ-point phonons, permittivity and Born charges with their ground state (14 atoms, 72 k-points, further k-points of its own for the field's response): 38 s on 16 vCPUs (AMD EPYC).", "pydefect, finite-size charge corrections, 18 runs: 2 to 3 s each on 4 vCPUs (AMD EPYC), summing to 41 s.", "Its runs, timed or not, include those on the perfect crystal, and the semilocal search for the defect's structures."]}}